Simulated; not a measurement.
{"reaction": "[Fe(H₂O)₆]³⁺ + C₂H₄N₄ ⇌ [Fe(C₂H₅N₄)(OH)(H₂O)₄]³⁺ + H₂O", "what": "Binding of C₂H₄N₄, to give Fe(III) with 1 × 3-amino-1,2,4-triazole, at a net charge of +3", "ligand": {"name": "3-amino-1,2,4-triazole", "as_a_neutral_molecule": "C₂H₄N₄", "SMILES_without_its_movable_protons,_and_with_its_donors_numbered": "c1[n:3]c(N)[n-:1][n:2]1"}, "about": "An equilibrium in water at 25 °C and infinite dilution, of the sort that decides what wet etches, cleans and polishes dissolve and keep in solution. A complex here has one central atom, and is given in its lowest form found, with whatever number of bound waters that has. Ions and ligands are crossed to fill series, so many of these species would really precipitate, polymerise or react further, or form too slowly to be seen, and none of that is considered.", "series": ["Binding of C₂H₄N₄, to give M(III) with 1 × 3-amino-1,2,4-triazole, at a net charge of +3", "Binding of L, with a charge of 0, to give Fe(III) with 1 × L, at a net charge of +3", "Binding of C₂H₄N₄, to give Fe(III) with n × 3-amino-1,2,4-triazole, at a net charge of +3"], "method": {"solvent": "There are two models of the water, both inside a continuum. The fuller one gives each solute 12 explicit outer waters, beyond any that are bound to its centre. The other has no outer waters. The continuum has no hydrogen bonds, and hydrates small or highly charged ions too weakly, so without outer waters a reaction that neutralises charge is often too favourable by many powers of ten.", "structures": "The learned potential OrbMol-v2, with a cheap continuum and corrections from DFT, searched the number of bound waters, the donors, the protons' places, the shape and the conformation. The lowest forms were then relaxed in B3LYP-D4 by PySCF, in C-PCM water with SMD's radii, with def2-SVP on H to F, def2-TZVP on heavier atoms (less the main groups' f functions), and diffuse functions on N, chalcogens and halogens. They were ranked by their free energy in ωB97M-V, the main method, less 8 kJ/mol for each bound water, which is our estimate of its gain from outer waters. The lowest was given outer waters, as were any close second and any likely form with one or two more bound waters, which may last only among outer ones. The lowest of those was then taken, by that method and the potential's vibrations, or by DFT's own where those were in doubt. It's used in every method. The model with no outer waters uses the form from which that cluster was begun, which needn't be its own lowest. Except under its clusters, a species is described below as it is with no outer waters.", "outer_waters": "The learned potential searched about 250 arrangements of the outer waters on that form, and B3LYP-D4 relaxed the whole of the likeliest cluster in which the solute keeps its protons and ligands. Its vibrations are from one-sided differences of DFT's forces, less the potential's estimate of their anharmonic error. A solute X has the chemical potential of X(H₂O)₁₂, less that of (H₂O)₁₂ at a twelfth of the liquid's concentration. One minimum so stands for the liquid's many arrangements. Bound waters may come off as it relaxes, which leaves more than 12 outer ones, and those further ones are subtracted at water's own chemical potential. The solute's conformation isn't searched again among the waters, so it may keep an inner hydrogen bond that they would really open. A free ligand, or an ion with only water's ligands, usually has the mean of two or three independent searches. Any CCSD(T) value with outer waters is ωB97M-V's, plus what CCSD(T) changes in the reaction without them, in which each proton is for this counted as H₃O⁺ less H₂O. There is none if a species has another form among the waters.", "free_energies": "All methods share the terms for nuclear motion: a rigid rotor with B3LYP-D4's unscaled harmonic vibrations, from differences of its forces, with Grimme's free-rotor entropy for modes under about 100 cm⁻¹. Small imaginary wavenumbers, which waters' nearly free turns often give, count as real. The terms include the spin's multiplicity and the symmetry number, which for a complex and its clusters is that of its donors on the nearest ideal polyhedron, halved if it's chiral and its ligand isn't. A linear complex has the whole molecule's, if that is larger. Other forms, conformers and orbital degeneracy aren't counted. Solutes are at 1 mol/L, and water is the pure liquid.", "stand_ins": "So it searched again, with a closed-shell element standing in for the centre, for the forms of [Fe(C₂H₅N₄)(OH)(H₂O)₄]³⁺. DFT relaxed both results with the real element, and the second was taken if it was clearly lower or a new form.", "energies": "Final energies are single points by PySCF, in the def2-TZVPD basis with density fitting, in SMD's continuum of water at 25 °C, with SMD18's radii for Br and I and at least 2 Å for each metal. Elements past Kr have def2's scalar-relativistic core potentials, and there is no other relativity, no spin–orbit coupling and no counterpoise correction. The second continuum is C-PCM, with 1.2 times the van der Waals radii (1.32 Å for H, and at least 2.4 Å for metals) and no surface tensions. The values in a vacuum are on the same structures. There most ions with two or more negative charges don't bind their last electrons, which only the basis holds in. Open shells are unrestricted. Several fillings of the centre's open shell were tried where its levels lie close.", "water": "With outer waters, a water molecule's chemical potential is the step from (H₂O)₁₂ to (H₂O)₁₃, by the means of about 16 searches of each. Without them, it's that of one molecule in the continuum, at 55.34 mol/L.", "properties": "Charges, spins and Wiberg's bond orders are of ωB97M-V's orbitals in SMD, in intrinsic atomic orbitals that are built on the free atoms' Hartree–Fock orbitals. The frontier levels are that calculation's too, where the lowest empty one is often a diffuse state, and the dipole is about the centre of mass.", "tests": "Of 464 species that were searched again with twice the starts, 13 came out over 14 kJ/mol lower with outer waters, which is 2.5 powers of ten in a constant, and 13 as much higher. The largest fall was 25 kJ/mol. Of 925 searches of outer waters on ions that had several, 1 ended over 25 kJ/mol above their middle one, or the lower of two. Such a stray is left out, but wouldn't be noticed in a complex with a ligand, which nearly always has only one. In 189 reactions with no outer waters, ωB97M-V/def2-QZVPPD was 2.9 kJ/mol from the main method on average (4.2% of their free energies' mean size). In 189 reactions with no outer waters, ωB97M-V by Psi4 was 0.9 kJ/mol from the main method on average (1.3% of their free energies' mean size).", "runs": "The runs below include those on rival forms, whose warnings needn't apply to the forms that are used."}, "results": [{"model": "with 12 outer waters", "equation": "[Fe(H₂O)₆]³⁺ + C₂H₄N₄ ⇌ [Fe(C₂H₅N₄)(OH)(H₂O)₄]³⁺ + H₂O", "known_error": "Against 553 binding constants that were measured, or follow from measured constants, ωB97M-V's values with 12 outer waters were 2.5 powers of ten off on average (50% of their mean size), with a mean error of +1.8. The other methods' average misses were: PBE0-D3(BJ) 3.3, r²SCAN-D4 2.9, CCSD(T) 2.5 (on 131). Between like-charged cases that differ only in the ion or the ligand, the 2741 changes were off by 67% of their measured mean size, and 92% of the 1754 of a power of ten or more had the right sign. Within one oxidation state, the 2708 changes were off by 67% of their measured mean size, and 92% of the 1736 of a power of ten or more had the right sign. The check of ωB97M-V, whose marks were 2 powers of ten, 50% and 85%, was missed. For the 270 with a ligand that we class, like this one, as binding by one donor, the mean error was +0.3, with a standard deviation of 1.9. For the 19 with this ion, the mean error was +2.4, with a standard deviation of 4.2. Too few have this case's charges or this ligand to give an error for those.", "scatter": "Independent searches of one solute's outer waters scatter by about 6 kJ/mol, which here is a standard deviation of about 1.3 in the value.", "log₁₀ K of binding": {"ωB97M-V": 1.0, "PBE0-D3(BJ)": 1.5, "r²SCAN-D4": 2.3}, "agreement": "The 3 methods agree in sign, and span 1.3, or 130% of ωB97M-V's value. They share the structures and the model of the water, whose errors aren't in that spread."}, {"model": "with no outer waters", "equation": "[Fe(H₂O)₆]³⁺ + C₂H₄N₄ ⇌ [Fe(C₂H₅N₄)(OH)(H₂O)₄]³⁺ + H₂O", "known_error": "Against 553 binding constants that were measured, or follow from measured constants, ωB97M-V's values with no outer waters were 9.3 powers of ten off on average (185% of their mean size), with a mean error of +9.3. The other methods' average misses were: PBE0-D3(BJ) 10.0, r²SCAN-D4 10.1, LC-ωPBE-D3(BJ) 10.4, CCSD(T) 9.1 (on 188). Between like-charged cases that differ only in the ion or the ligand, the 2741 changes were off by 121% of their measured mean size, and 93% of the 1754 of a power of ten or more had the right sign. Within one oxidation state, the 2708 changes were off by 120% of their measured mean size, and 93% of the 1736 of a power of ten or more had the right sign. The check of ωB97M-V, whose marks were 2 powers of ten, 50% and 85%, was missed. For the 270 with a ligand that we class, like this one, as binding by one donor, the mean error was +6.9, with a standard deviation of 5.1. For the 19 with this ion, the mean error was +18.2, with a standard deviation of 9.7. Too few have this case's charges or this ligand to give an error for those.", "log₁₀ K of binding": {"ωB97M-V": 5.2, "PBE0-D3(BJ)": 6.8, "r²SCAN-D4": 7.4, "LC-ωPBE-D3(BJ)": 7.9}, "agreement": "The 4 methods agree in sign, and span 2.7, or 52% of ωB97M-V's value. They share the structures and the model of the water, whose errors aren't in that spread.", "in_another_continuum": {"ωB97M-V in C-PCM": 12.3}}], "free_energy's_parts_kJ_per_mol": {"ωB97M-V energy in a vacuum": -321.8, "ωB97M-V SMD solvation": 274.7, "B3LYP-D4 nuclear motion, with spin and symmetry": 17.7, "total with no outer waters": -29.5, "ωB97M-V change to the model with outer waters": 23.7, "total with 12 outer waters": -5.8}, "species": [{"species": "[Fe(H₂O)₆]³⁺", "spin": "sextet", "spins_tried": ["sextet"], "ωB97M-V_⟨S²⟩": 8.754, "coordination_number": 6, "shape": "octahedral", "bonds_to_the_centre": [{"donor": "H₂O", "B3LYP-D4_lengths_Å": [2.031, 2.032, 2.033, 2.034, 2.035, 2.036], "ωB97M-V_bond_orders": [0.27, 0.26, 0.27, 0.27, 0.27, 0.27]}], "ωB97M-V_charges_e": {"Fe": 2.03, "H₂O, on average": 0.16}, "ωB97M-V_spin_on_the_centre": 4.42, "most_positive_proton": {"on": "O", "ωB97M-V_charge_e": 0.46, "B3LYP-D4_bond_length_Å": 0.974}, "ωB97M-V_levels_eV": {"highest filled": -12.939, "lowest empty": -2.692}, "ωB97M-V_dipole_D": 3.85, "ωB97M-V_SMD_solvation_energy_kJ_per_mol": -1959.8, "B3LYP-D4_zero_point_energy_kJ_per_mol": 389.2, "symmetry_number": 24, "searched": {"relaxations by the learned potential": 264, "constitutions ranked by DFT": 7, "forms that DFT began to relax": 4}, "its_clusters_with_outer_waters": [{"hydrogen_bonds_given_to_the_outer_waters": 12, "hydrogen_bonds_taken_from_them": 2, "ωB97M-V_charge_on_them_e": 1.03, "B3LYP-D4_bonds_to_the_centre_Å": {"H₂O": [2.023, 2.024, 2.038, 2.044, 2.055, 2.057]}, "ωB97M-V_chemical_potential_less_that_with_no_outer_waters_kJ_per_mol": -102.1}, {"hydrogen_bonds_given_to_the_outer_waters": 12, "hydrogen_bonds_taken_from_them": 1, "ωB97M-V_charge_on_them_e": 1.04, "B3LYP-D4_bonds_to_the_centre_Å": {"H₂O": [2.01, 2.022, 2.025, 2.03, 2.066, 2.083]}, "ωB97M-V_chemical_potential_less_that_with_no_outer_waters_kJ_per_mol": -101.3}, {"hydrogen_bonds_given_to_the_outer_waters": 12, "hydrogen_bonds_taken_from_them": 1, "ωB97M-V_charge_on_them_e": 1.06, "B3LYP-D4_bonds_to_the_centre_Å": {"H₂O": [2.021, 2.022, 2.025, 2.046, 2.066, 2.074]}, "ωB97M-V_chemical_potential_less_that_with_no_outer_waters_kJ_per_mol": -102.6}]}, {"species": "C₂H₄N₄", "spin": "singlet", "the_ligands'_movable_protons_are_on": {"ring N (like atom 2)": 1}, "most_positive_proton": {"on": "N", "ωB97M-V_charge_e": 0.373, "B3LYP-D4_bond_length_Å": 1.018}, "ωB97M-V_most_negative_donor's_charge_e": -0.55, "ωB97M-V_levels_eV": {"highest filled": -8.644, "lowest empty": 1.263}, "ωB97M-V_dipole_D": 2.88, "ωB97M-V_SMD_solvation_energy_kJ_per_mol": -58.5, "B3LYP-D4_zero_point_energy_kJ_per_mol": 200.9, "symmetry_number": 1, "searched": {"relaxations by the learned potential": 132, "constitutions ranked by DFT": 3, "forms that DFT began to relax": 3}, "other_forms": [{"form": "C₂H₄N₄", "spin": "singlet", "the_ligands'_movable_protons_are_on": {"ring N (like atom 1)": 1}, "free_energy_above_it_with_no_outer_waters_kJ_per_mol": {"ωB97M-V": -3.2, "PBE0-D3(BJ)": -3.6, "r²SCAN-D4": -3.1, "LC-ωPBE-D3(BJ)": -4.1}}], "forms_compared_with_outer_waters": {"about": "Each is from its own search, and as DFT left it. Their free energies are by ωB97M-V and the learned potential's vibrations, and are unsure by about 10 kJ/mol. ", "forms": [{"form": "C₂H₄N₄", "spin": "singlet", "the_ligands'_movable_protons_are_on": {"ring N (like atom 2)": 1}, "free_energy_kJ_per_mol": 0}, {"form": "C₂H₄N₄", "spin": "singlet", "the_ligands'_movable_protons_are_on": {"ring N (like atom 1)": 1}, "free_energy_kJ_per_mol": 2}]}, "its_clusters_with_outer_waters": [{"hydrogen_bonds_given_to_the_outer_waters": 2, "hydrogen_bonds_taken_from_them": 4, "ωB97M-V_charge_on_them_e": -0.15, "ωB97M-V_chemical_potential_less_that_with_no_outer_waters_kJ_per_mol": 20.0}, {"hydrogen_bonds_given_to_the_outer_waters": 2, "hydrogen_bonds_taken_from_them": 3, "ωB97M-V_charge_on_them_e": -0.11, "ωB97M-V_chemical_potential_less_that_with_no_outer_waters_kJ_per_mol": 19.8}, {"hydrogen_bonds_given_to_the_outer_waters": 1, "hydrogen_bonds_taken_from_them": 3, "ωB97M-V_charge_on_them_e": -0.14, "ωB97M-V_chemical_potential_less_that_with_no_outer_waters_kJ_per_mol": 10.2}]}, {"species": "[Fe(C₂H₅N₄)(OH)(H₂O)₄]³⁺", "spin": "sextet", "spins_tried": ["sextet"], "ωB97M-V_⟨S²⟩": 8.757, "coordination_number": 6, "shape": "octahedral", "opposite_each_other": ["H₂O and H₂O", "H₂O and OH", "H₂O and ring N (like atom 1) of C₂H₅N₄"], "bonds_to_the_centre": [{"donor": "ring N (like atom 1) of C₂H₅N₄", "B3LYP-D4_lengths_Å": [2.107], "ωB97M-V_bond_orders": [0.26]}, {"donor": "OH", "B3LYP-D4_lengths_Å": [1.837], "ωB97M-V_bond_orders": [0.69]}, {"donor": "H₂O", "B3LYP-D4_lengths_Å": [2.088, 2.094, 2.108, 2.17], "ωB97M-V_bond_orders": [0.22, 0.22, 0.21, 0.15]}], "ωB97M-V_charges_e": {"Fe": 1.9, "C₂H₅N₄": 1.11, "H₂O, on average": 0.13, "OH": -0.52}, "ωB97M-V_spin_on_the_centre": 4.3, "the_ligands'_movable_protons_are_on": {"ring N (like atom 3)": 1, "ring N (like atom 2)": 1}, "most_positive_proton": {"on": "O", "ωB97M-V_charge_e": 0.449, "B3LYP-D4_bond_length_Å": 0.973}, "ωB97M-V_levels_eV": {"highest filled": -10.065, "lowest empty": -1.802}, "ωB97M-V_dipole_D": 7.08, "ωB97M-V_SMD_solvation_energy_kJ_per_mol": -1712.9, "B3LYP-D4_zero_point_energy_kJ_per_mol": 533.0, "symmetry_number": 1, "searched": {"relaxations by the learned potential": 528, "constitutions ranked by DFT": 88, "forms that DFT began to relax": 20}, "other_forms": [{"form": "[Fe(C₂H₅N₄)(OH)(H₂O)₄]³⁺", "spin": "sextet", "shape": "octahedral", "donors": {"ring N (like atom 2) of C₂H₅N₄": 1, "H₂O": 4, "OH": 1}, "the_ligands'_movable_protons_are_on": {"ring N (like atom 3)": 1, "ring N (like atom 1)": 1}, "free_energy_above_it_with_no_outer_waters_kJ_per_mol": {"ωB97M-V": -3.3, "PBE0-D3(BJ)": -1.9, "r²SCAN-D4": -1.3, "LC-ωPBE-D3(BJ)": -5.1}}], "B3LYP-D4_harmonic_wavenumbers_cm⁻¹": "39 53 76 100 110 121 138 153 165 170 178 181 189 197 200 222 258 272 296 300 316 336 357 359 400 444 452 455 458 542 578 604 612 623 641 644 657 663 710 759 760 918 976 1026 1069 1110 1186 1233 1349 1430 1523 1548 1564 1575 1582 1587 1626 1716 3293 3429 3499 3551 3638 3724 3726 3729 3736 3770 3800 3800 3807 3812", "B3LYP-D4_atoms_Å": "Fe 0.000 0.000 0.000; C 3.241 1.547 2.244; N 2.372 1.422 3.263; C 1.193 0.924 2.759; N 0.106 0.662 3.462; N 1.345 0.751 1.438; N 2.622 1.145 1.164; H 4.265 1.911 2.306; H 0.082 0.821 4.466; H -0.710 0.293 2.966; O -0.378 1.969 -0.649; O -1.434 -0.143 1.138; O 1.708 0.212 -1.321; O -1.004 -0.676 -1.702; O 0.722 -1.925 0.400; H 2.562 1.656 4.241; H 2.968 1.085 0.200; H -0.666 2.593 0.039; H -1.022 2.050 -1.374; H -2.182 0.474 1.065; H 2.076 -0.603 -1.702; H 1.616 0.841 -2.057; H -0.481 -1.079 -2.416; H -1.777 -1.248 -1.561; H 0.271 -2.654 -0.060; H 1.676 -2.079 0.284", "forms_compared_with_outer_waters": {"about": "Each is from its own search, and as DFT left it. Their free energies are by ωB97M-V and the learned potential's vibrations, and are unsure by about 10 kJ/mol. ", "forms": [{"form": "[Fe(C₂H₅N₄)(OH)(H₂O)₄]³⁺", "spin": "sextet", "shape": "octahedral", "donors": {"ring N (like atom 1) of C₂H₅N₄": 1, "H₂O": 4, "OH": 1}, "the_ligands'_movable_protons_are_on": {"ring N (like atom 3)": 1, "ring N (like atom 2)": 1}, "free_energy_kJ_per_mol": 0}, {"form": "[Fe(C₂H₅N₄)(OH)(H₂O)₄]³⁺", "spin": "sextet", "shape": "octahedral", "donors": {"ring N (like atom 2) of C₂H₅N₄": 1, "H₂O": 4, "OH": 1}, "the_ligands'_movable_protons_are_on": {"ring N (like atom 3)": 1, "ring N (like atom 1)": 1}, "free_energy_kJ_per_mol": 2}]}, "its_clusters_with_outer_waters": [{"hydrogen_bonds_given_to_the_outer_waters": 10, "hydrogen_bonds_taken_from_them": 2, "ωB97M-V_charge_on_them_e": 0.74, "B3LYP-D4_bonds_to_the_centre_Å": {"ring N (like atom 1) of C₂H₅N₄": [2.164], "OH": [1.9], "H₂O": [2.047, 2.057, 2.076, 2.1]}, "ωB97M-V_chemical_potential_less_that_with_no_outer_waters_kJ_per_mol": -70.7}], "the_first_cluster's_B3LYP-D4_atoms_Å": "Fe 0.000 0.000 0.000; C 2.187 2.622 2.626; N 1.644 1.821 3.558; C 0.877 0.895 2.897; N 0.178 -0.080 3.478; N 0.964 1.117 1.583; N 1.780 2.204 1.452; H 2.845 3.470 2.809; H 0.060 -0.068 4.487; H -0.528 -0.539 2.894; O -0.978 1.737 -0.508; O -1.416 -0.550 1.141; O 1.614 0.446 -1.227; O -0.750 -0.899 -1.744; O 1.027 -1.655 0.628; H 1.771 1.900 4.605; H 1.995 2.609 0.506; H -1.958 1.587 -0.656; H -0.638 2.283 -1.267; H -2.187 0.039 1.173; H 2.183 -0.265 -1.627; H 2.051 1.325 -1.303; H -0.254 -1.701 -2.073; H -1.715 -1.148 -1.709; H 0.635 -2.548 0.402; H 2.007 -1.761 0.534; O 0.009 3.111 -2.590; H -0.514 3.839 -2.959; H -0.072 2.347 -3.222; O 2.999 -1.639 -2.177; H 3.392 -1.988 -1.338; H 3.726 -1.545 -2.810; O 0.666 -2.990 -2.588; H 1.574 -2.597 -2.556; H 0.527 -3.293 -3.497; O 2.263 3.043 -1.105; H 3.040 3.534 -1.414; H 1.507 3.275 -1.699; O 2.522 -4.948 0.682; H 2.551 -5.316 1.579; H 1.579 -4.724 0.525; O -3.340 -1.524 -1.489; H -3.227 -2.180 -0.758; H -3.813 -1.977 -2.203; O -2.439 -2.975 0.621; H -2.969 -3.319 1.355; H -2.058 -2.107 0.933; O 0.010 -4.002 -0.097; H 0.116 -3.815 -1.056; H -0.929 -3.801 0.131; O 1.911 1.946 6.250; H 1.667 2.802 6.638; H 2.812 1.776 6.570; O 3.577 -2.477 0.315; H 4.334 -2.264 0.880; H 3.321 -3.417 0.513; O -3.552 1.146 -0.762; H -3.584 0.207 -1.059; H -4.071 1.642 -1.414; O -0.215 0.795 -3.948; H -0.952 0.720 -4.572; H -0.452 0.207 -3.196"}], "run_times": ["a search by a learned potential (OrbMol-v2, with a cheap continuum), with single points by B3LYP-D4 in C-PCM water in PySCF, 3 runs (3 to 22 atoms): 18 to 140 s each on 8 vCPUs (AMD EPYC, Intel Xeon).", "relaxation of the likeliest forms by B3LYP-D4 in C-PCM water, in PySCF (22 atoms): 554 s on 8 vCPUs (AMD EPYC).", "a search by a learned potential (OrbMol-v2, with a cheap continuum), with single points and forces by B3LYP-D4 in C-PCM water in PySCF, 3 runs (22 to 29 atoms): 166 to 2,184 s each on 8 vCPUs (AMD EPYC).", "relaxation of the likeliest forms by B3LYP-D4 in C-PCM water, in PySCF, 2 runs (3 to 10 atoms): 17 to 81 s each on 4 vCPUs (AMD EPYC).", "vibrations by B3LYP-D4 in C-PCM water, in PySCF, 3 runs (3 to 10 atoms): 5 to 109 s each on 4 vCPUs (AMD EPYC, Intel Xeon).", "def2-TZVPD single points in PySCF, in four functionals in SMD water, and in ωB97M-V also in C-PCM and a vacuum, 14 runs (3 to 26 atoms): 11 to 2,445 s each on 4 vCPUs (AMD EPYC).", "vibrations by B3LYP-D4 in C-PCM water, in PySCF, 4 runs (19 to 26 atoms): 302 to 1,492 s each on 16 vCPUs (AMD EPYC, Intel Xeon).", "a search of outer waters by a learned potential (OrbMol-v2, with a cheap continuum), 11 runs (46 to 62 atoms): 559 to 1,952 s each on 32 vCPUs (AMD EPYC, Intel Xeon).", "relaxation with outer waters by B3LYP-D4 in C-PCM water, in PySCF, 9 runs (46 to 55 atoms): 310 to 1,444 s each on 16 vCPUs (AMD EPYC, Intel Xeon).", "vibrations with outer waters by B3LYP-D4 in C-PCM water, in PySCF, 17 runs (46 to 62 atoms): 1,449 to 2,462 s each on 32 vCPUs (AMD EPYC, Intel Xeon).", "def2-TZVPD single points in PySCF, in three functionals in SMD water, 9 runs (46 to 55 atoms): 475 to 1,897 s each on 16 vCPUs (AMD EPYC, Intel Xeon).", "relaxation of the likeliest forms by B3LYP-D4 in C-PCM water, in PySCF, 5 runs (26 to 29 atoms): 212 to 2,163 s each on 16 vCPUs (AMD EPYC, Intel Xeon).", "a search by a learned potential (OrbMol-v2, with a cheap continuum and a closed-shell stand-in for the centre), with single points and forces by B3LYP-D4 in C-PCM water in PySCF (26 atoms): 1,337 s on 8 vCPUs (AMD EPYC).", "def2-TZVPD single points in PySCF, in four functionals in SMD water, and in ωB97M-V also in C-PCM and a vacuum (29 atoms): 1,210 s on 8 vCPUs (AMD EPYC).", "relaxation with outer waters by B3LYP-D4 in C-PCM water, in PySCF, 2 runs (62 atoms): 1,297 to 1,586 s each on 32 vCPUs (AMD EPYC).", "def2-TZVPD single points in PySCF, in three functionals in SMD water, 2 runs (62 atoms): 1,473 to 1,559 s each on 32 vCPUs (AMD EPYC)."]}